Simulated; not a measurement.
{"formula": "Zn2TiO4", "space_group": "Imma", "property": "surface energy and band edges", "of": {"face": "(1 1 0)", "termination": "half a plane of Zn, with ZnTiO4 at 1.05 Å beneath it as cut"}, "method": {"name": "r²SCAN on a slab, with HSE06 for the band edges that are marked so", "program": "dft", "known_error": "In our tests on ten faces, ionisation energies were on average 0.4 eV off in HSE06 and 0.8 in r²SCAN, and up to 1.1 and 1.7 too low (MgO), and seven faces' affinities 0.3 and 0.4 eV off on average, and up to 0.9 and 1.2; the surface energy is untested."}, "notes": ["The cut leaves half of one plane on each side, and a face that ends in a whole plane can have very different values.", "The cut breaks 11.1 Zn–O (1.96 to 2.05 Å) and 5.5 Ti–O (1.99 Å) bonds per nm², for the two new faces together.", "The slab is bare and stoichiometric. A learned potential (PET-OMat) chose its cut and starting positions, from which r²SCAN relaxed it, with its middle held. A reconstruction may have been missed.", "The remaining notes are on the crystal's structure and ground state.", "The gap in r²SCAN is typically 20 to 30% too narrow, by our tests."], "caution": "The crystal's structure or ground state is in some doubt; see the notes after the results.", "structure": {"cell": {"a": 5.883, "b": 5.96, "c": 8.612}, "sites": [["Zn", "4c", 0.25, 0.25, 0.25], ["Zn", "4e", 0, 0.25, 0.6388], ["Ti", "4a", 0, 0, 0], ["O", "8h", 0, 0.0131, 0.2255], ["O", "8i", 0.2246, 0.25, 0.997]], "relaxed_in": "r²SCAN", "starting_structure": "a calculated one from the Materials Project", "slab": {"atoms": 140, "thickness_A": 20.9, "surface_cell": {"a": 8.37, "b": 8.61, "gamma": 90.0}}}, "values": {"surface_energy_J_per_m2": 1.0, "ionisation_energy_eV": 5.96, "electron_affinity_eV": 4.1, "ionisation_energy_hse06_eV": 6.74, "electron_affinity_hse06_eV": 3.58, "gap_at_face_eV": 1.86, "tensile_surface_stress_averaged_over_directions_N_per_m": 0.7, "outer_atoms_move_out_from_slab_middle_A": {"Zn": -0.74}}, "ground_state": {"method": "r²SCAN", "program": "dft", "energy_above_hull_meV_per_atom": 31, "magnetic_order": "none"}, "notes_on_the_results": {"notes": ["The remaining notes are on the crystal's structure and ground state.", "Another structure of this formula, a measured one (COD 1544334) in space group P4_322, lies 19 meV per atom below the crystal."]}, "run_times": {"this_property": ["The learned potential PET-OMat, first guess at the structure, which DFT may not use (14 atoms): 8 s on 4 vCPUs (AMD EPYC).", "The learned potential PET-OMat, screening and relaxations of candidate slabs, 3 runs (at most 128 atoms): from 3.2 min (1 face) to 12 min (12 faces) on 16 vCPUs (AMD EPYC), summing to 20 min.", "r²SCAN relaxation in a fixed cell, 6 runs (cell with vacuum): from 23 s (42 atoms, 9 k-points, 6 steps) to 94 s (140 atoms, 4 k-points, 8 steps) on 16 vCPUs (AMD EPYC), summing to 5.2 min.", "r²SCAN single point, 12 runs: from 13 s (42 atoms, 9 k-points, cell with vacuum) to 1.8 min (70 atoms, 100 k-points, cell with vacuum) on 16 vCPUs (AMD EPYC), summing to 8.1 min.", "r²SCAN single point, 3 runs: from 12 s (14 atoms, 96 k-points) to 17 s (28 atoms, 40 k-points) on 4 vCPUs (AMD EPYC), summing to 42 s.", "r²SCAN single point with band energies, 3 runs (cell with vacuum): from 88 s (70 atoms, 16 k-points, bands at 38 k-points) to 3.1 min (140 atoms, 9 k-points, bands at 16 k-points) on 16 vCPUs (AMD EPYC), summing to 6.7 min.", "r²SCAN single point with band energies, 2 runs (14 atoms, bands at 1 k-point): 6 s (48 k-points) and 7 s (4×4×4 k-mesh) on 4 vCPUs (AMD EPYC).", "HSE06 single point (14 atoms, 4×4×4 k-mesh): 14 s on 16 vCPUs (AMD EPYC).", "HSE06 single point, 3 runs (cell with vacuum): from 59 s (42 atoms, 9 k-points) to 2.0 min (84 atoms, 4 k-points) on 16 vCPUs (AMD EPYC), summing to 4.8 min.", "Together these used 12 vCPU-hours.", "These runs were for 3 cuts of its faces together."]}}